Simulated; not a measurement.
{"formula": "CaGeO3", "space_group": "Pnma", "property": "relaxed structure and ground state", "method": {"name": "revPBE+D3", "program": "dft", "in_general": "The crystal is relaxed with density functional theory in a plane-wave PAW code, using revPBE+D3, with spin. That is revPBE, a GGA functional, with the D3(BJ) correction for dispersion forces. DFT starts from a learned potential's guess (PET-MAD or PET-OMat) where that lies near the starting structure, and from the starting structure too where the guess goes far. A few collinear magnetic orders are tried wherever a moment survives, and the relaxation keeps the starting symmetry unless such an order lowers it. All this is at 0 K, for perfectly ordered crystals, without zero-point energy, spin–orbit coupling or a Hubbard U."}, "structure": {"cell": {"a": 5.33, "b": 7.495, "c": 5.289}, "sites": [["Ca", "4c", 0.0401, 0.25, 0.4917], ["Ge", "4a", 0, 0, 0], ["O", "4c", 0.4853, 0.25, 0.5746], ["O", "8d", 0.2111, 0.5387, 0.7096]], "relaxed_in": "revPBE+D3", "starting_structure": "a calculated one from the Materials Project", "before_relaxation": {"space_group": "Pnma", "cell": {"a": 5.374, "b": 7.553, "c": 5.332}, "sites": [["Ca", "4c", 0.0399, 0.25, 0.4917], ["Ge", "4a", 0, 0, 0], ["O", "4c", 0.484, 0.25, 0.5737], ["O", "8d", 0.2121, 0.5384, 0.7104]]}}, "values": {"volume_Å3_per_atom": 10.56, "density_g_per_cm3": 5.05, "formation_energy_eV_per_atom": -2.291, "band_gap_eV": 2.28, "least_direct_gap_eV": 2.39, "magnetic_order": "none"}, "notes_on_the_results": {"notes": ["Relaxed CaGeO₃: space group Pnma, 20 atoms in the primitive cell, 10.56 Å³ per atom, 5.05 g/cm³", "Neighbours: Ca has 10 O (8 at 2.31 to 2.62 and 2 at 2.99 to 3.01 Å) [2 more O at 3.20 Å]. Ge has 6 O (4 at 1.92 and 2 at 1.93 Å) [GeO₆ octahedron]. O1 has 2 Ge at 1.92 Å (156° apart) and 4 Ca (2 at 2.31 to 2.41 and 2 at 2.99 to 3.01 Å). O2 has 2 Ge at 1.92 and 1.93 Å (155° apart) and 3 Ca (1 at 2.33, 1 at 2.55 and 1 at 2.62 Å). The shortest Ca–Ge distance is 3.09 Å, Ca–Ca 3.69 Å and Ge–Ge 3.75 Å.", "Formation energy: −2.291 eV per atom, from fcc Ca (space group Fm-3m), Ge (space group Fd-3m) and O₂ molecules.", "Magnetism: no moments survive from a start with parallel spins.", "Band gap (revPBE+D3): 2.28 eV, indirect, from the zone-boundary point k = (0.5, 0, 0.5) to Γ. The least direct gap is 2.39 eV, at Γ. Here k is in the reciprocal axes of the conventional cell."]}, "run_times": {"this_calculation": ["revPBE+D3 single point, 2 runs (20 atoms): 10 s (54 k-points, spin-polarised) and 11 s (200 k-points) on 4 vCPUs (AMD EPYC).", "revPBE+D3 relaxation (20 atoms, 54 k-points, 6 steps): 10 s on 4 vCPUs (AMD EPYC).", "revPBE+D3 single point with band energies, 2 runs (20 atoms, 54 k-points): 6 s (bands at 15 k-points) and 13 s (bands at 73 k-points) on 4 vCPUs (AMD EPYC).", "s-dftd3, D3 dispersion energies at several volumes (20 atoms): 1 s on 4 vCPUs (AMD EPYC).", "Together these used 3.4 vCPU-minutes."]}}